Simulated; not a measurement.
{"formula": "La8GeAs3Se4", "space_group": "R-3m", "property": "surface energy and work function", "of": {"face": "(0 1 -1 2)", "terminations": ["La4GeAsSe2, with La4As2Se2 at 3.07 Å beneath it as cut", "La4As2Se2, with La4GeAsSe2 at 3.07 Å beneath it as cut"]}, "method": {"name": "r²SCAN+rVV10 on a slab", "program": "dft", "known_error": "In our r²SCAN tests, work functions were 0.2 eV too low on average and up to 0.7 (37 faces of 16 crystals), and five elements' mean surface energies within 21% of measurement; compounds' are untested."}, "notes": ["The surface stress is rough: in our test on one face of a metal, it went from 0.8 to 1.9 N/m with the mesh and the thickness.", "The cut breaks 5.3 La–Se (3.10 to 3.12 Å), 4.0 La–As (3.04 Å) and 1.3 La–Ge (3.03 Å) bonds per nm², for the two new faces together.", "The slab's two sides differ, so its energy and stress are their means, and any pair of numbers is in the order of the terminations.", "The slab is bare and stoichiometric. A learned potential (PET-OMat) chose its cut and starting positions, from which r²SCAN+rVV10 relaxed it, with its middle held. A reconstruction may have been missed, and no other thickness was tried."], "caution": "Some of these results are doubtful; see the notes after them.", "structure": {"cell": {"a": 8.691, "c": 21.285}, "sites": [["La", "6c", 0, 0, 0.253], ["La", "18h", 0.1658, 0.8342, 0.0803], ["Ge", "3a", 0, 0, 0], ["As", "9e", 0.5, 0, 0], ["Se", "3b", 0, 0, 0.5], ["Se", "9d", 0.5, 0, 0.5]], "relaxed_in": "r²SCAN+rVV10", "starting_structure": "a calculated one from the Alexandria database", "slab": {"atoms": 32, "thickness_A": 12.3, "surface_cell": {"a": 8.69, "b": 8.69, "gamma": 90.0}}}, "values": {"mean_surface_energy_J_per_m2": 0.77, "work_function_eV": [2.89, 2.74], "mean_tensile_surface_stress_averaged_over_directions_N_per_m": 1.0, "outer_atoms_move_out_from_slab_middle_A": [{"La": -0.11, "As": 0.03, "Se": 0.05, "Ge": 0.01}, {"La": -0.13, "Se": 0.07, "As": 0.05}]}, "ground_state": {"method": "r²SCAN+rVV10", "program": "dft", "energy_above_hull_meV_per_atom": 1, "magnetic_order": "none"}, "notes_on_the_results": {"notes": ["Those differ slightly, which adds to the error of any difference between the runs, and can by itself fail a check."]}, "run_times": {"this_property": ["The learned potential PET-OMat, first guess at the structure, which DFT may not use (16 atoms): 8 s on 4 vCPUs (AMD EPYC).", "The learned potential PET-OMat, screening and relaxations of candidate slabs, 3 runs (at most 112 atoms): from 38 s (1 face) to 1.9 min (12 faces) on 16 vCPUs (Intel Xeon), summing to 3.2 min.", "r²SCAN+rVV10 relaxation in a fixed cell, 2 runs (32 atoms, 25 k-points, cell with vacuum): 94 s (5 steps) and 97 s (4 steps) on 16 vCPUs (Intel Xeon).", "r²SCAN+rVV10 single point, 5 runs: from 62 s (16 atoms, 490 k-points) to 2.8 min (16 atoms, 539 k-points) on 16 vCPUs (Intel Xeon), summing to 8.2 min.", "r²SCAN+rVV10 relaxation in a fixed cell (32 atoms, 25 k-points, cell with vacuum, 4 steps): 6.9 min on 16 vCPUs (AMD EPYC).", "r²SCAN+rVV10 single point (32 atoms, 49 k-points, cell with vacuum): 5.2 min on 16 vCPUs (Intel Xeon).", "Together these used 7.1 vCPU-hours.", "These runs were for 3 cuts of its faces together."]}}